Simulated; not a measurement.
{"formula": "RbHgZnF6", "space_group": "C2/m", "property": "altermagnetism and spin splitting", "method": {"name": "r²SCAN", "program": "dft", "known_error": "Its classing of a given order agreed with a second analysis for all 137 antiferromagnets in our tests, so it is as sure as the calculated order and structure."}, "notes": ["These values belong to the calculated collinear order, which may well not be the real one, and another order would have others.", "The values leave out spin–orbit coupling.", "The remaining notes are on the crystal's structure and ground state.", "Without a U, r²SCAN can turn an insulating oxide or halide with moments into a metal.", "r²SCAN can give a metal moments that are too large, or that the real one lacks, and can choose the wrong order."], "caution": "The crystal's structure or ground state is in some doubt; see the notes after the results.", "values": {"is_altermagnet": false, "largest_spin_moment_within_a_sphere_μB": 0.2}, "structure": {"cell": {"a": 12.826, "b": 7.842, "c": 7.512, "beta": 125.01}, "sites": [["Rb", "4i", 0.3311, 0, 0.5429], ["Hg", "4e", 0.25, 0.25, 0], ["Zn", "2a", 0, 0, 0], ["Zn", "2c", 0, 0, 0.5], ["F", "4i", 0.0372, 0, 0.2852], ["F", "4i", 0.3521, 0, 0.1299], ["F", "8j", 0.1321, 0.1781, 0.6519], ["F", "8j", 0.1327, 0.1805, 0.1086]], "relaxed_in": "r²SCAN", "starting_structure": "a calculated one from the Alexandria database"}, "ground_state": {"method": "r²SCAN", "program": "dft", "energy_above_hull_meV_per_atom": 44, "magnetic_order": "antiferromagnetic", "kind_of_order_is_decided_in_this_method": false}, "notes_on_the_results": {"notes": ["In the calculated order, spins are parallel out to 3.92 Å, and opposed in all of the Hg–Hg pairs at 6.41 Å and in none at 6.50 Å. The real crystal's pattern can be another.", "It isn't an altermagnet, since a translation takes one spin's atoms to the other's, which makes the two spins' bands the same at every k-point. None of the orders that were searched is one.", "The remaining notes are on the crystal's structure and ground state.", "The crystal's relaxation began in space group Imma with 18 atoms in the primitive cell, and didn't keep that symmetry.", "The magnetic order is undecided, since the lowest states are too close to rank with confidence.", "The ground state's Fermi level lies about 0.3 eV below a gap of about 3.2 eV, with 4 holes between them for every 36 atoms."]}}